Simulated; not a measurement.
{"formula": "CuGaF6", "space_group": "R-3", "property": "Bader charges", "method": {"name": "r²SCAN, with Bader's analysis of the density", "program": "our DFT code", "known_error": "In our tests on over 100 crystals, our DFT code's and VASP's mean charges of an element differed by 0.01 e in the median, and by about 0.3 e at most, in perchlorates, where our DFT code's match a calculation with all the electrons."}, "notes": ["A Bader charge is not an oxidation state: in a salt it's usually smaller, and in an alloy it also counts how the atoms share the space.", "Our own script averages the atoms' charges, and gives any maximum of the density on a bond between two like atoms of a non-metal or metalloid to those atoms.", "The remaining notes are on the crystal's structure and ground state.", "r²SCAN can choose the wrong magnetic order, or give one to a crystal that really has none."], "caution": "The crystal's structure or ground state is in some doubt; see the notes after the results.", "structure": {"cell": {"a": 4.853, "c": 13.079}, "sites": [["Cu", "3a", 0, 0, 0], ["Ga", "3b", 0, 0, 0.5], ["F", "18f", 0.0009, 0.3669, 0.7501]], "relaxed_in": "r²SCAN", "starting_structure": "a calculated one, made by putting other elements into a structure from the Materials Project or the Crystallography Open Database and relaxing it with the learned potential PET-OMat"}, "values": {"mean_charges_e": {"Cu": 1.82, "Ga": 2.23, "F": -0.68}, "mean_basin_volumes_Å3": {"Cu": 6.9, "Ga": 6.4, "F": 12.6}}, "ground_state": {"method": "r²SCAN", "program": "our DFT code", "energy_above_hull_meV_per_atom": 21, "magnetic_order": "antiferromagnetic"}, "notes_on_the_results": {"notes": ["The remaining notes are on the crystal's structure and ground state.", "Without a U, the gap in r²SCAN of a compound with moments on an open d shell can be several times too narrow."]}, "run_times": {"this_property": ["Our DFT code, r²SCAN single point with Bader charges (16 atoms, 256 k-points, spin-polarised): 12 s on 16 vCPUs (AMD EPYC)."]}}